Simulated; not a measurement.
{"formula": "RbTl2MnI6", "space_group": "P1", "property": "Bader charges", "method": {"name": "r²SCAN+U+rVV10 (U = 1.7 eV on Mn), with Bader's analysis of the density", "program": "our DFT code", "known_error": "In our tests on over 100 crystals, our DFT code's and VASP's mean charges of an element differed by 0.01 e in the median, and by about 0.3 e at most, in perchlorates, where our DFT code's match a calculation with all the electrons."}, "notes": ["Sites are numbered by element in the order of the structure's list, and are given only where an element's atoms differ by 0.05 e or more.", "A Bader charge is not an oxidation state: in a salt it's usually smaller, and in an alloy it also counts how the atoms share the space.", "Our own script averages the atoms' charges, and gives any maximum of the density on a bond between two like atoms of a non-metal or metalloid to those atoms.", "Electrons between the atoms, as in an electride, count as an atom's unless the density has a maximum there.", "The values leave out spin–orbit coupling.", "The remaining notes are on the crystal's structure and ground state.", "r²SCAN+U+rVV10 can choose the wrong magnetic order, or give one to a crystal that really has none."], "caution": "The crystal's structure or ground state is in some doubt; see the notes after the results.", "structure": {"cell": {"a": 7.529, "b": 7.694, "c": 8.147, "alpha": 72.73, "beta": 69.88, "gamma": 73.75}, "sites": [["Rb", "1a", 0, 0, 0], ["Tl", "1a", 0.2158, 0.1545, 0.3616], ["Tl", "1a", 0.5482, 0.5578, 0.9933], ["Mn", "1a", 0.1341, 0.5876, 0.6482], ["I", "1a", 0.0239, 0.495, 1.0309], ["I", "1a", 0.38, 0.815, 0.6407], ["I", "1a", 0.4547, 0.3767, 0.4486], ["I", "1a", 0.4965, 0.0034, 1.0286], ["I", "1a", 0.9112, 0.9005, 0.4794], ["I", "1a", 0.8777, 0.3774, 0.6449]], "relaxed_in": "r²SCAN+U+rVV10 (U = 1.7 eV on Mn)", "starting_structure": "a calculated one from the Alexandria database"}, "values": {"mean_charges_e": {"Rb": 0.83, "Tl": 0.63, "Mn": 1.19, "I": -0.55}, "charges_of_unlike_sites_e": {"I1": -0.64, "I2": -0.55, "I3": -0.47, "I4": -0.54, "I5": -0.52, "I6": -0.55}, "mean_basin_volumes_Å3": {"Rb": 30.4, "Tl": 31.4, "Mn": 15.2, "I": 50.4}}, "ground_state": {"method": "r²SCAN+U+rVV10", "program": "our DFT code", "energy_above_hull_meV_per_atom": 101, "magnetic_order": "ferromagnetic"}, "notes_on_the_results": {"notes": ["The remaining notes are on the crystal's structure and ground state.", "The crystal's relaxation moved far from the starting structure.", "The crystal comes out as a metal with its U, which suits insulators: a U favours moments, and an order of charges or orbitals that would open a gap can be missed.", "Spin–orbit coupling takes the ground state's density of states at the Fermi level from 0.17 to 0.24 per eV per atom."]}, "run_times": {"this_property": ["Our DFT code, r²SCAN+U+rVV10 single point with Bader charges (10 atoms, 256 k-points, spin-polarised): 5.8 min on 16 vCPUs (Intel Xeon)."]}}